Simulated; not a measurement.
{"material": "amorphous SiO₂/largely crystalline HfO₂ with an oxide layer of 75% Y and 25% Eu", "family": "dipole layers between amorphous silica and largely crystalline hafnia", "design": {"dopant": "Y", "codopant": "Eu", "share": 25}, "added_cations_1e14_per_cm2": {"Eu": 1.81, "Y": 5.44}, "method": "Learned potentials made this structure. NEP89 quenched the two films, and PET-MAD relaxed them, and then, with every mass set to 25 u, melted the middle of the stack at 5000 K, held it at 3200 K for 4.5 ps, cooled it to 1400 K in 9 ps and then to 100 K, and relaxed it. r²SCAN in VASP at 420 eV (PAW, Γ point, dipole correction) then relaxed it for up to 12 steps, towards 0.12 eV/Å. Atoms tagged 0 stayed where the potentials put them, and those tagged 2 moved as one body. A threshold shift is the vacuum step of a blank, which is the same stack with a layer of HfO₂, less this stack's. The learned potential is poor for open 4f shells, so it melted Y in place of Eu, and only the DFT relaxation tells the two apart. There Eu is trivalent, with its 4f electrons held in the core, so their levels are left out of the gap. Our DFT code has no PAW file of Eu, Gd or Yb with 4f in the core, so VASP calculated these cells. The undoped ones are our DFT code's.", "check_against_measurements": "This method missed its check: for six elements, differences between mean shifts were 0.32 V off, where 0.25 was allowed and predicting no change gives 0.44. That supports a large change's direction, and not its size. The other quantities are unchecked. No measured shift was compared for Eu. Measured with Y alone, in other stacks: −0.14 V for 0.1 nm of its oxide, and −0.22 V for 0.7 nm (Zheng et al., IEEE Transactions on Electron Devices, 2022).", "limits": "There is no silicon channel, gate metal or fixed charge, and the layer was put at the interface by hand. The potentials have no explicit long-range electrostatics. PET-MAD's energies favour large dipoles more than r²SCAN's do, so it probably exaggerates differences between layers. The slab's free faces can set its gap. The melt's height is fixed by an assumed volume for each oxide, which the added thickness mostly repeats.", "note": "This is one small glass. Its step scatters from glass to glass by 0.6 to 1.2 V, depending on the layer, so only the mean of many is a prediction. A state's shares are of its weight inside VASP's PAW spheres, and another division would give other shares.", "zero_of_the_shifts": "The blank only adds HfO₂ to HfO₂, which should shift nothing, yet its vacuum step lies 0.26 ± 0.05 V from that of the stack with no layer, for an unknown cause. So the zero of these shifts is unsure by about that much, and those from the blank were mostly more negative than the measured ones.", "threshold_shift_of_all_cells_V": {"mean": -0.601, "standard_error": 0.073, "cells": 128, "mean_from_the_stack_with_no_layer": -0.336}, "r2SCAN": {"vacuum_step_hafnia_less_silica_eV": -1.019, "slab_gap_eV": 3.909, "highest_filled_state_shares": {"O": 0.88, "Si": 0.0, "Hf": 0.04, "Y": 0.06, "Eu": 0.02}, "lowest_empty_state_shares": {"O": 0.15, "Si": 0.0, "Hf": 0.84, "Y": 0.01, "Eu": 0.0}, "threshold_shift_V": -0.083, "largest_force_left_eV_per_angstrom": 0.311, "dopants": {"Eu": {"effective_coordination_number": 5.59, "oxygen_bond_angstrom": 2.327, "share_of_its_oxygens_on_Si": 0.27, "share_of_its_oxygens_on_Hf": 0.73}, "Y": {"effective_coordination_number": 4.99, "oxygen_bond_angstrom": 2.255, "share_of_its_oxygens_on_Si": 0.35, "share_of_its_oxygens_on_Hf": 0.69}}, "Si_O_Si_bridges": 43, "oxygens_on_one_Si": 10, "O_O_bonds": 0}, "structure_from_the_learned_potentials": {"cell_angstrom": [10.5, 10.5, 29.0], "elements": "O Si O Si O O Si Si O Si O Si O O O O Si O O O O Si Si O O O Si O O O O O Si O O O O Si O O O O Si O O Si Si Si O O O Si O O Si O O O O O O Si Si O O O O O Si Si Si Si O O O O O Hf O Hf O Hf O O O O Hf O O O Hf O O O Hf Hf O O O O O Hf O O O Hf O O O O O Hf Hf Hf Hf Hf Hf O O Hf O O O O Hf Hf O Hf O O Hf O Hf O O O O Hf Hf Hf O O O O Y O O O Y Y O Y O O Eu O O O O Y O O Y Eu", "tags": "11000111100000111010100001100110101010001001010000001100100111111111110012121112111122121221121111122122122212211212212221221212222211112212121111111111111111111111", "positions_angstrom": [[2.512, 6.793, 12.388], [5.112, 9.97, 13.422], [5.775, 4.204, 5.454], [0.482, 7.724, 6.097], [7.397, 4.171, 7.464], [7.334, 2.666, 9.576], [5.655, 0.212, 10.513], [2.233, 5.345, 13.031], [6.715, 4.384, 13.342], [7.151, 4.893, 6.017], [1.87, 5.605, 8.332], [2.647, 4.184, 8.343], [4.549, 8.046, 6.355], [10.038, 4.964, 7.328], [8.145, 1.576, 11.846], [6.536, 5.705, 10.961], [5.943, 6.82, 9.921], [0.224, 9.252, 5.553], [7.24, 7.841, 9.825], [6.677, 8.81, 7.468], [4.866, 1.654, 10.488], [1.114, 0.074, 6.005], [10.056, 5.0, 5.697], [2.691, 8.866, 8.258], [0.391, 0.531, 7.373], [0.904, 4.659, 12.128], [3.229, 2.004, 10.424], [0.072, 7.45, 7.672], [1.223, 1.496, 5.224], [10.301, 5.898, 9.896], [9.05, 9.711, 12.973], [8.544, 4.627, 5.193], [3.02, 9.731, 9.558], [0.797, 4.043, 5.217], [2.576, 0.78, 9.506], [3.434, 2.932, 5.508], [6.98, 10.429, 9.618], [5.918, 7.465, 6.986], [4.088, 4.281, 7.607], [10.306, 6.548, 5.215], [2.589, 1.941, 11.861], [8.363, 1.619, 7.558], [0.286, 5.98, 8.353], [9.606, 3.483, 10.683], [2.669, 10.062, 6.058], [7.263, 5.635, 12.446], [9.507, 0.617, 8.181], [7.537, 9.067, 8.813], [5.611, 6.534, 8.278], [2.092, 7.518, 6.045], [8.942, 9.605, 8.286], [4.738, 3.371, 6.411], [4.177, 3.25, 16.125], [9.677, 1.188, 9.685], [7.131, 2.637, 7.948], [1.788, 3.089, 7.47], [8.9, 5.477, 12.157], [5.706, 2.26, 7.181], [6.842, 6.506, 6.049], [7.236, 6.843, 13.538], [1.369, 5.261, 14.442], [8.896, 0.791, 13.098], [3.424, 7.935, 11.699], [4.59, 7.287, 10.752], [2.918, 3.475, 9.773], [2.409, 8.895, 10.83], [5.958, 10.255, 12.048], [4.621, 9.695, 9.775], [8.649, 2.198, 10.446], [10.044, 4.934, 11.172], [1.808, 2.898, 5.833], [3.081, 8.616, 6.693], [9.28, 6.672, 15.532], [1.99, 9.044, 23.803], [8.132, 1.067, 14.51], [5.49, 9.042, 23.799], [5.546, 5.592, 20.202], [0.382, 7.458, 19.742], [4.749, 7.88, 18.754], [3.741, 2.644, 23.365], [5.993, 2.877, 19.062], [3.63, 9.787, 19.109], [3.887, 8.954, 12.899], [9.557, 9.442, 16.332], [3.743, 4.114, 21.974], [7.243, 4.113, 21.983], [5.461, 4.214, 17.37], [1.999, 6.601, 23.748], [7.301, 5.245, 17.83], [0.24, 4.117, 21.987], [7.24, 2.64, 23.37], [8.571, 7.783, 19.475], [5.526, 0.13, 20.082], [8.99, 6.6, 23.755], [3.688, 6.376, 19.627], [0.294, 0.94, 19.415], [0.107, 9.189, 18.711], [5.402, 5.887, 16.159], [1.795, 5.433, 20.179], [1.994, 3.793, 23.795], [7.245, 1.388, 21.784], [0.441, 5.916, 16.251], [3.749, 6.642, 21.789], [0.233, 1.391, 21.789], [1.561, 2.691, 19.478], [5.493, 5.231, 22.271], [0.238, 9.362, 21.99], [7.244, 6.64, 21.793], [7.167, 8.315, 16.883], [3.739, 9.362, 21.983], [8.989, 3.791, 23.803], [0.212, 4.183, 19.151], [0.393, 3.344, 13.949], [3.742, 7.893, 23.376], [1.177, 9.366, 16.642], [0.24, 7.896, 23.383], [8.991, 5.232, 22.279], [3.776, 4.606, 18.538], [5.492, 1.348, 23.735], [7.241, 7.892, 23.379], [3.74, 1.387, 21.784], [8.914, 0.188, 20.092], [7.243, 9.36, 21.985], [5.492, 6.598, 23.749], [8.521, 9.241, 18.009], [0.239, 2.644, 23.373], [2.33, 7.973, 19.643], [5.492, 10.476, 22.266], [0.243, 6.643, 21.798], [8.989, 9.044, 23.807], [1.989, 10.48, 22.272], [5.488, 3.79, 23.796], [7.464, 6.132, 19.556], [2.016, 0.048, 20.189], [6.77, 3.297, 16.006], [9.039, 5.109, 20.206], [1.989, 1.352, 23.74], [8.989, 10.48, 22.273], [7.114, 1.329, 19.622], [1.994, 5.233, 22.273], [3.238, 9.445, 17.205], [8.987, 1.349, 23.746], [4.384, 0.857, 13.882], [9.446, 2.563, 18.913], [2.087, 0.56, 13.422], [10.494, 6.169, 18.322], [3.655, 1.226, 18.412], [0.858, 4.104, 17.23], [2.334, 2.451, 17.002], [3.818, 2.688, 19.894], [5.89, 9.213, 14.607], [4.963, 3.108, 14.13], [1.756, 2.309, 14.837], [7.582, 0.562, 17.832], [5.066, 8.031, 16.491], [0.808, 0.857, 17.461], [1.435, 9.671, 14.801], [3.501, 4.417, 13.157], [10.371, 1.578, 13.12], [8.204, 8.646, 14.657], [1.607, 7.394, 16.538], [9.481, 3.774, 15.197], [8.48, 2.052, 16.352], [7.546, 5.351, 15.37]]}, "structure_after_r2SCAN": {"cell_angstrom": [10.5, 10.5, 29.0], "elements": "O Si O Si O O Si Si O Si O Si O O O O Si O O O O Si Si O O O Si O O O O O Si O O O O Si O O O O Si O O Si Si Si O O O Si O O Si O O O O O O Si Si O O O O O Si Si Si Si O O O O O Hf O Hf O Hf O O O O Hf O O O Hf O O O Hf Hf O O O O O Hf O O O Hf O O O O O Hf Hf Hf Hf Hf Hf O O Hf O O O O Hf Hf O Hf O O Hf O Hf O O O O Hf Hf Hf O O O O Y O O O Y Y O Y O O Eu O O O O Y O O Y Eu", "tags": "11000111100000111010100001100110101010001001010000001100100111111111110012121112111122121221121111122122122212211212212221221212222211112212121111111111111111111111", "positions_angstrom": [[2.486, 6.688, 12.238], [5.215, 9.774, 13.331], [5.775, 4.204, 5.454], [0.482, 7.724, 6.097], [7.397, 4.171, 7.464], [7.31, 2.661, 9.577], [5.66, 0.178, 10.466], [2.336, 5.152, 12.746], [6.787, 4.138, 12.988], [7.151, 4.893, 6.017], [1.87, 5.605, 8.332], [2.647, 4.184, 8.343], [4.549, 8.046, 6.355], [10.038, 4.964, 7.328], [8.076, 1.35, 11.769], [6.529, 5.598, 10.768], [5.959, 6.804, 9.87], [0.224, 9.252, 5.553], [7.226, 7.856, 9.828], [6.677, 8.81, 7.468], [4.802, 1.594, 10.66], [1.114, 0.074, 6.005], [10.056, 5.0, 5.697], [2.691, 8.866, 8.258], [0.391, 0.531, 7.373], [0.97, 4.612, 11.836], [3.174, 2.027, 10.479], [0.072, 7.45, 7.672], [1.223, 1.496, 5.224], [10.204, 5.843, 9.829], [9.02, 9.3, 12.387], [8.544, 4.627, 5.193], [3.055, 9.746, 9.538], [0.797, 4.043, 5.217], [2.568, 0.784, 9.549], [3.434, 2.932, 5.508], [6.984, 10.47, 9.551], [5.918, 7.465, 6.986], [4.088, 4.281, 7.607], [10.306, 6.548, 5.215], [2.407, 2.005, 11.867], [8.363, 1.619, 7.558], [0.286, 5.98, 8.353], [9.509, 3.408, 10.9], [2.669, 10.062, 6.058], [7.223, 5.508, 12.246], [9.507, 0.617, 8.181], [7.537, 9.067, 8.813], [5.611, 6.534, 8.278], [2.092, 7.518, 6.045], [8.942, 9.605, 8.286], [4.738, 3.371, 6.411], [4.202, 2.903, 15.665], [9.69, 1.228, 9.661], [7.131, 2.637, 7.948], [1.788, 3.089, 7.47], [8.879, 5.596, 12.048], [5.706, 2.26, 7.181], [6.842, 6.506, 6.049], [7.023, 6.664, 13.369], [1.566, 4.804, 14.145], [9.005, 0.355, 12.737], [3.477, 7.822, 11.69], [4.607, 7.278, 10.673], [2.937, 3.471, 9.764], [2.555, 8.99, 10.927], [5.969, 10.005, 11.905], [4.657, 9.734, 9.602], [8.595, 2.137, 10.462], [9.997, 4.924, 11.132], [1.808, 2.898, 5.833], [3.081, 8.616, 6.693], [9.441, 6.321, 15.006], [1.976, 8.672, 23.231], [8.445, 0.427, 14.259], [5.476, 8.669, 23.226], [5.561, 5.265, 19.622], [0.397, 7.097, 19.251], [4.714, 7.546, 18.28], [3.727, 2.272, 22.793], [5.952, 2.484, 18.585], [3.623, 9.432, 18.601], [4.004, 8.658, 12.982], [9.56, 8.921, 15.99], [3.729, 3.742, 21.402], [7.228, 3.74, 21.411], [5.503, 3.783, 16.921], [1.985, 6.228, 23.175], [7.382, 4.757, 17.39], [0.226, 3.744, 21.414], [7.225, 2.267, 22.797], [8.735, 7.436, 19.146], [5.53, -0.264, 19.533], [8.975, 6.228, 23.182], [3.675, 6.015, 19.087], [0.292, 0.58, 18.894], [0.164, 8.864, 18.255], [5.43, 5.464, 15.778], [1.785, 5.069, 19.632], [1.98, 3.42, 23.222], [7.23, 1.015, 21.211], [0.534, 5.547, 15.796], [3.734, 6.27, 21.216], [0.218, 1.018, 21.216], [1.504, 2.337, 18.963], [5.479, 4.859, 21.699], [0.224, 8.99, 21.417], [7.229, 6.268, 21.22], [7.219, 7.682, 16.799], [3.725, 8.99, 21.41], [8.974, 3.419, 23.23], [0.15, 3.829, 18.648], [0.557, 2.891, 13.343], [3.727, 7.521, 22.803], [1.162, 8.997, 16.203], [0.226, 7.523, 22.81], [8.976, 4.86, 21.706], [3.763, 4.225, 18.028], [5.477, 0.976, 23.163], [7.226, 7.52, 22.807], [3.725, 1.015, 21.211], [8.896, -0.201, 19.545], [7.228, 8.987, 21.412], [5.478, 6.226, 23.176], [8.56, 8.87, 17.671], [0.224, 2.272, 22.801], [2.337, 7.616, 19.144], [5.477, 10.104, 21.694], [0.228, 6.27, 21.225], [8.974, 8.671, 23.235], [1.974, 10.107, 21.699], [5.474, 3.418, 23.223], [7.461, 5.882, 18.983], [2.011, -0.289, 19.646], [6.835, 2.874, 15.567], [8.988, 4.774, 19.652], [1.974, 0.98, 23.167], [8.974, 10.107, 21.7], [7.094, 0.953, 19.071], [1.979, 4.86, 21.7], [3.201, 9.108, 16.713], [8.972, 0.977, 23.174], [4.398, 0.633, 13.639], [9.399, 2.185, 18.384], [2.157, 0.145, 13.084], [10.508, 5.823, 17.812], [3.639, 0.866, 17.904], [0.755, 3.699, 16.751], [2.33, 2.122, 16.526], [3.768, 2.341, 19.369], [6.102, 9.101, 14.472], [5.014, 2.893, 13.705], [1.736, 1.872, 14.458], [7.599, 0.165, 17.321], [5.115, 7.635, 16.042], [0.754, 0.516, 16.94], [1.249, 9.333, 14.339], [3.697, 4.36, 12.695], [10.484, 1.082, 12.625], [8.352, 8.365, 14.224], [1.675, 7.048, 16.052], [9.593, 3.303, 14.534], [8.652, 1.716, 15.947], [7.655, 5.008, 15.051]]}, "run_times": ["melt and quench of 2 cells with the learned potential PET-MAD, 64 runs (164 atoms): 2,312 to 5,777 s each on 4 vCPUs (AMD EPYC, Intel Xeon).", "r²SCAN relaxation in VASP, 128 runs (164 atoms): 1,114 to 4,416 s each on 16 vCPUs (AMD EPYC, Intel Xeon).", "HSE06 single point in VASP, 4 runs (164 atoms): 1,417 to 2,151 s each on 16 vCPUs (AMD EPYC)."]}